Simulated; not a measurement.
{"formula": "MgZn3Se4", "space_group": "I-42m", "property": "point defect", "of": {"defect": "Mg on Zn's site", "site": ["Zn", "4d", 0, 0.5, 0.25]}, "method": {"name": "r²SCAN supercell at one k-point, searched from several starting structures in PBEsol, corrected for its size, and set against HSE06's band edges", "program": "VASP 6.6.1, with our DFT code for the band edges and the permittivity, and pydefect 0.10.1 for the correction", "known_error": "This sort of defect wasn't checked systematically, but donors' levels deeper than 0.1 eV were 0.4 eV from measured ones on average, and anion vacancies' 0.6 eV; formation energies were 0.5 eV off for Schottky and Frenkel pairs, nearly all in halides, and a like calculation of neutral oxygen vacancies was 0.8 eV off."}, "notes": ["An electron that might trap itself beside it wasn't sought. Only the nearest neighbours are listed, so longer bonds may be left out. HSE06 often makes so wide a gap too narrow, by a few tenths of an eV or, in the widest, by over 2 eV, so levels may lie further from one edge or both than is given, and one just inside the true gap may be missed. The edges' error also passes into the formation energies of charged states, and of those with a shallow or localised carrier.", "The remaining notes are on the crystal's structure and ground state.", "The gap in r²SCAN is typically 20 to 30% too narrow, by our tests."], "caution": "Some of these results are doubtful; see the notes after them.", "values": {"host_band_gap_eV": 2.68, "stable_charges": [0], "transition_levels": [], "formation_energy_with_fermi_level_at_valence_band_top_eV": {"0": 0.01}, "formation_energy_with_fermi_level_in_mid_gap_eV": 0.01, "growth_for_these_energies": {"favours_the_defect": "most", "chemical_potentials_from_elements_at_0_K_eV": {"Mg": -1.24, "Zn": 0.0}, "in_equilibrium_with": ["the phases into which the crystal would decompose, in its place", "solid MgSe from the Materials Project"]}}, "structure": {"cell": {"a": 5.739, "c": 11.464}, "sites": [["Mg", "2a", 0, 0, 0], ["Zn", "2b", 0, 0, 0.5], ["Zn", "4d", 0, 0.5, 0.25], ["Se", "8i", 0.2422, 0.2422, 0.3718]], "relaxed_in": "r²SCAN", "starting_structure": "a calculated one from the Alexandria database"}, "ground_state": {"method": "r²SCAN", "program": "our DFT code", "energy_above_hull_meV_per_atom": 11, "magnetic_order": "none"}, "notes_on_the_results": {"notes": ["Charges from +2 to −2 were calculated, in a supercell of 48 atoms whose images lie 10.7 Å apart. There, at one mean-value k-point, away from Γ, VASP relaxed 15 defect structures with PBEsol, and then, with r²SCAN, the best at each charge that the defect held. A relaxation stops, often at its first step in the second functional, once it is predicted to gain under 4 meV more in the first or 8 meV in the second, and that gain is counted. One that runs out of steps may have up to 50 meV left. The size correction (after Kumagai and Oba) uses a static permittivity of 8.7. Of two sites it is on the one that is lowest at a charge of 0, by 0.05 eV in PBEsol. Its other charges were started only there, and on another site its levels may differ.", "Aligned by the mean electrostatic potential, HSE06's valence-band top lies 0.34 eV below r²SCAN's, and its conduction-band bottom 0.16 eV above r²SCAN's, whose gap is 2.18 eV with the supercell's settings. Unless it is said below, a deep level stays put while those edges move, so its depth changes by that edge's shift.", "The defect is neutral at every Fermi level, with no level in the gap.", "At a charge of 0, it has 4 Se at 2.56 Å, where Zn had 4 Se at 2.46 Å.", "These energies put the crystal 11 meV per atom above its competing phases of other formulas, which is within the functional's error, so it is taken as level with them, which narrows the chemical potentials' range or fixes them.", "With the Fermi level at the valence-band top, the formation energy is 1.40 eV at a charge of +2. By these runs that charge is never stable, and in a larger cell the defect may not keep it."]}, "run_times": {"this_property": ["Our DFT code, r²SCAN single point (8 atoms, 75 k-points): 8 s on 4 vCPUs (Intel Xeon 6975P-C).", "Our DFT code, HSE06 single point with band energies (8 atoms, 75 k-points, bands at 1 k-point): 45 s on 16 vCPUs (Intel Xeon).", "Our DFT code, r²SCAN single point with band energies (8 atoms, 5×5×5 k-mesh, bands at 4 k-points): 6 s on 4 vCPUs (Intel Xeon 6975P-C).", "Our DFT code, r²SCAN DFPT Γ-point phonons, permittivity and Born charges with their ground state (8 atoms, 75 k-points, further k-points of its own for the field's response): 2.3 min on 4 vCPUs (Intel Xeon Platinum 8488C).", "pydefect, finite-size charge corrections, 14 runs: 2 s each on 4 vCPUs, summing to 28 s.", "Its runs, timed or not, include those on the perfect crystal, and any on an element, but not those behind its hull of competing phases."]}}